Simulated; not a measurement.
{"formula": "BiOBr", "space_group": "P4/nmm", "property": "the optical frequencies, with the atoms that move in each", "method": {"name": "lattice dynamics at Γ, starting from the crystal as relaxed in vdW-DF-cx", "program": "VASP 6.6.1", "run_in": "vdW-DF-cx", "as_run": ["VASP calculated the vibrations at Γ from displacements in vdW-DF-cx, for the relaxed crystal."], "in_general": "The harmonic frequencies at the zone centre of the primitive cell are calculated in the ground state's own method and magnetic order, for a metal or an insulator. They leave out the longitudinal shift, anharmonicity and the rest of the zone, so they can't show that a crystal is stable. Against 15 or more crystals' measurements, r²SCAN's and HSE06's highest frequency was typically 2 or 3% off, more if soft. Our DFT code gives the force constants, or VASP the forces on displaced atoms, from which our own scripts take them. The scripts impose the crystal's symmetry and the acoustic sum rule, and find the modes."}, "notes": ["VASP calculated the vibrations at Γ from displacements in vdW-DF-cx, for the relaxed crystal."], "structure": {"origin_choice": 2, "cell": {"a": 3.926, "c": 8.083}, "sites": [["Bi", "2c", 0.25, 0.25, 0.1553], ["O", "2a", 0.75, 0.25, 0], ["Br", "2c", 0.25, 0.25, 0.655]], "relaxed_in": "vdW-DF-cx", "starting_structure": "a measured one from the Crystallography Open Database"}, "values": {"lowest_optical_vibration_at_Γ_in_cm⁻¹": 69, "highest_vibration_at_Γ_without_the_longitudinal_shift_in_cm⁻¹": 454}, "notes_on_the_results": {"notes": ["Optical vibrations at Γ in cm⁻¹, each with the element that has the largest share of its kinetic energy: 69 (×2, 71% Br), 69 (×2, 99% Bi), 93 (×2, 99% Br), 101 (73% Br), 111 (82% Br), 161 (82% Bi), 276 (×2, 95% O), 378 (100% O), 427 (×2, 100% O), 454 (95% O). In a polar crystal these are the transverse frequencies.", "Each element's frequency in cm⁻¹, if one of its atoms moved in every primitive cell, all in step, with the other atoms held, as a root mean square over sites and directions: Bi 94, O 375 and Br 93. That leaves out the forces between an atom and its own copies, the nearest 3.9 Å away, so an atom that moved alone could be far faster. The root mean square of all the frequencies at Γ, with the three acoustic ones as zero, is 230 cm⁻¹."]}, "run_times": {"this_calculation": ["VASP, vdW-DF-cx forces in one displaced cell for Γ phonons, 8 runs (6 atoms, 128 k-points): 42 to 72 s each on 16 vCPUs, summing to 7.3 min."]}}